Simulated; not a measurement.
{"formula": "Cs2CoSiO4", "space_group": "Cmc2_1", "property": "lattice thermal conductivity", "of": {"temperature_K": 300}, "method": {"name": "the phonons' Boltzmann equation with three-phonon, four-phonon and isotope scattering but none by spins, and wave-like tunnelling between branches, on forces from r²SCAN+U", "program": "The DFT code, phono3py 4.13 and FourPhonon 1.3, with our own scripts for the force constants", "known_error": "In our test of r²SCAN near 300 K on 44 crystals that are bonded in three dimensions, it lay typically 13% above single crystals' measured values and 50% above polycrystals', and one in ten was off by a factor of 2. None of those was a metal or a magnet, or held hydrogen."}, "notes": ["The conductivity is a mean over directions, for the perfect lattice as it is at 0 K, whether or not that survives to this temperature.", "The force constants were fitted to the forces in 46 randomly displaced supercells, with Born charges found by perturbation theory with PBEsol+U, on the crystal as relaxed in that, with a U of 3.32 eV on Co.", "The strongest bonds set the cubic forces' share, which says little of a loosely held atom.", "The carriers' medians are weighted by the heat that each mode carries, and that of the free path needn't be the product of the other two. These medians follow whichever modes still carry the heat, so more scattering can raise them.", "The carriers' speed along a direction is only its part that way, and the figures that name no direction are of the mean.", "Branches are counted from the lowest at each wavevector.", "The phonons' mesh has 378 wavevectors, and a listed mode's share of the heat is that of all its equivalent wavevectors together. The modes nearest Γ also stand for the longer waves that the mesh misses, so their shares, and those of the lowest frequencies, depend on the mesh.", "Tunnelling between branches is in the conductivity, and is left out of the shares of the heat and of the medians.", "An element's sites are numbered in the order in which the structure lists them.", "The heat capacity and the diffusivity too are the vibrations' alone.", "Wavevectors q are in the reciprocal axes of the conventional cell. After ≡ comes the shortest equivalent one.", "The remaining notes are on the crystal's structure and ground state.", "In our tests on oxides, the gap in r²SCAN with a U missed measured ones by 0.5 eV on average, and was about as often too wide as too narrow.", "r²SCAN+U can choose the wrong magnetic order, or give one to a crystal that really has none."], "structure": {"cell": {"a": 5.84, "b": 12.488, "c": 8.148}, "sites": [["Cs", "4a", 0, 0.0742, 0], ["Cs", "4a", 0, 0.4068, 0.8536], ["Co", "4a", 0, 0.2069, 0.5788], ["Si", "4a", 0, 0.3025, 0.2929], ["O", "4a", 0, 0.1731, 0.3347], ["O", "4a", 0, 0.3554, 0.479], ["O", "8b", 0.2277, 0.3408, 0.1925]], "relaxed_in": "r²SCAN+U (U = 2.3 eV on Co)", "starting_structure": "a measured one from the Crystallography Open Database"}, "values": {"conductivity_W_per_m_K": 1.3, "conductivity_by_axis_W_per_m_K": {"a": 1.9, "b": 0.71, "c": 1.2}, "isotopically_pure_conductivity_W_per_m_K": 1.3, "conductivity_in_100_nm_grains_W_per_m_K": 1.1, "conductivity_by_axis_within_one_100_nm_grain_W_per_m_K": {"a": 1.6, "b": 0.59, "c": 1.0}, "frequency_below_which_heat_is_carried_in_100_nm_grains_cm-1": {"50%": 39, "90%": 223}, "percent_of_heat_by_the_lowest_three_branches_in_100_nm_grains": 62, "lattice_thermal_diffusivity_mm2_per_s": 0.73, "isochoric_heat_capacity_MJ_per_m3_K": 1.74, "heat_carriers": {"median_free_path_nm": 13, "median_speed_km_per_s": 1.7, "median_lifetime_ps": 7.3, "percent_of_heat_capacity_that_carries_half_the_heat": 1.3}, "heat_carriers_along_the_best_direction": {"median_speed_km_per_s": 1.6, "median_lifetime_ps": 6.4, "percent_of_heat_capacity_that_carries_half_the_heat": 1.1}, "heat_carriers_along_the_worst_direction": {"median_speed_km_per_s": 1.2, "median_lifetime_ps": 9.3, "percent_of_heat_capacity_that_carries_half_the_heat": 0.37}, "frequency_below_which_heat_is_carried_cm-1": {"50%": 34, "90%": 206}, "percent_of_heat_by_frequency_cm-1": {"0 to 50": 70, "50 to 100": 13, "100 to 150": 3, "150 to 200": 3, "200 to 250": 5, "250 to 300": 3, "over 300": 3}, "percent_of_heat_by_branch": {"1": 26, "2": 25, "3": 18, "4": 2, "5": 1, "6": 1, "7 to 48": 28}, "modes_that_carry_the_most_heat": [{"branch": 3, "at": "q = (1/9, 0, 0)", "equivalent_wavevectors": 2, "frequency_cm-1": 29, "speed_km_per_s": 4.1, "lifetime_ps": 22, "percent_of_heat": 4.1}, {"branch": 3, "at": "q = (1/9, 0, 1/7)", "equivalent_wavevectors": 4, "frequency_cm-1": 32, "speed_km_per_s": 3.4, "lifetime_ps": 14, "percent_of_heat": 3.0}, {"branch": 2, "at": "q = (1/9, 0, 0)", "equivalent_wavevectors": 2, "frequency_cm-1": 11, "speed_km_per_s": 1.7, "lifetime_ps": 84, "percent_of_heat": 2.6}, {"branch": 2, "at": "q = (0, 0, 1/7)", "equivalent_wavevectors": 2, "frequency_cm-1": 10, "speed_km_per_s": 1.6, "lifetime_ps": 97, "percent_of_heat": 2.4}, {"branch": 3, "at": "q = (1/9, 1/3, 1/7)", "equivalent_wavevectors": 8, "frequency_cm-1": 39, "speed_km_per_s": 2.7, "lifetime_ps": 7.7, "percent_of_heat": 2.3}, {"branch": 3, "at": "q = (1/9, 1/3, 0)", "equivalent_wavevectors": 4, "frequency_cm-1": 37, "speed_km_per_s": 3.2, "lifetime_ps": 8.3, "percent_of_heat": 2.0}, {"branch": 2, "at": "q = (1/9, 1/3, 1/7)", "equivalent_wavevectors": 8, "frequency_cm-1": 25, "speed_km_per_s": 2.0, "lifetime_ps": 12, "percent_of_heat": 1.9}, {"branch": 3, "at": "q = (0, 1/3, 0)", "equivalent_wavevectors": 2, "frequency_cm-1": 27, "speed_km_per_s": 2.9, "lifetime_ps": 12, "percent_of_heat": 1.7}], "heat_capacity_weighted_anharmonic_linewidth_percent_of_frequency": 3.9, "cubic_forces_at_classical_thermal_displacements_percent_of_harmonic": 17, "four_phonon_percent_of_heat_carrying_phonons_scattering": 14, "tunnelling_percent_of_conductivity": 13}, "ground_state": {"method": "r²SCAN+U", "program": "dft", "energy_above_hull_meV_per_atom": 0, "magnetic_order": "antiferromagnetic"}, "notes_on_the_results": {"notes": ["The forces are those of the antiferromagnetic state that was calculated, at 0 K. Its spins or orbitals then have less symmetry than the crystal, so the fit averages the force constants over their domains, and misses the harmonic forces by 0.3%. Heat that the spins carry is left out, and so is their scattering of phonons. That scattering would lower the lattice's part, above all where the spins are disordered. In our test at 300 K, MnF₂, MnO and MnTe, and NiO and Fe₂O₃ with a U, came out at 0.7 to 1.4 times their measured conductivities, but Cr₂O₃ at 3.4 times.", "The conductivity would be 16% higher without four-phonon scattering, and 1% lower in the relaxation-time approximation.", "Our own correction for the longest sound waves, which phono3py's mesh samples poorly, gives 11% of the conductivity.", "The grains' walls are taken to scatter every phonon. The conductivity in grains includes 0.17 W/(m K) of tunnelling, which was calculated again with the walls' scattering added to the modes' widths. The values by axis within one grain include tunnelling.", "Tunnelling isn't calculated again for the mean values without four-phonon scattering and with one isotope of each element, but is held at 0.17 W/(m K).", "By the fitted force constants, the lowest optical mode at Γ is 50 cm⁻¹, moving the atoms mostly along a, with 81% of its kinetic energy on Cs (61% on Cs2 and 21% on Cs1) and 14% on O; and the lowest mode of the waves that double the cell, at the zone-boundary point q = (1, 0, 0) ≡ (0, 1, 0), is 20 cm⁻¹, moving the atoms mostly along c, with 65% of its kinetic energy on Cs (33% on Cs2 and 32% on Cs1), 15% on O and 14% on Co. Under 40 cm⁻¹ the fit can be off by tens of cm⁻¹, and can hide a weak instability. A mode can be low because its atoms are heavy, so these shares needn't show which atom is held most loosely.", "A separate calculation of its harmonic spectrum, by frozen waves, found no imaginary mode at its own wavevectors."]}, "run_times": {"this_property": ["Drawing of randomly displaced supercells: 2 s on 4 vCPUs (AMD EPYC).", "r²SCAN+U single point, 50 runs (spin-polarised): from 27 s (96 atoms, 2 k-points) to 3.9 min (160 atoms, 6 k-points) on 16 vCPUs (AMD EPYC), summing to 65 min.", "PBEsol+U single point, 3 runs (32 atoms, spin-polarised): from 17 s (24 k-points) to 32 s (72 k-points) on 16 vCPUs (AMD EPYC), summing to 69 s.", "PBEsol+U search for the lowest filling of the orbitals (32 atoms, 6 k-points, spin-polarised, light settings): 82 s on 4 vCPUs (AMD EPYC).", "PBEsol+U relaxation (32 atoms, 24 k-points, spin-polarised, 6 steps): 38 s on 16 vCPUs (AMD EPYC).", "PBEsol+U single point with band energies, 2 runs (32 atoms, 72 k-points, spin-polarised): 42 s (bands at 27 k-points) and 88 s (bands at 69 k-points) on 16 vCPUs (AMD EPYC).", "PBEsol+U DFPT permittivity and Born charges with their ground state (32 atoms, 24 k-points, further k-points of its own for the field's response, spin-polarised): 1.7 min on 16 vCPUs (AMD EPYC).", "phono3py and FourPhonon, phonon Boltzmann transport with three-phonon scattering and randomly sampled four-phonon processes, after a fit of force constants to given forces (16 atoms, 378 three-phonon q-points): 2.7 min on 16 vCPUs (AMD EPYC).", "Together these used 20 vCPU-hours."]}}